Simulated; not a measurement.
{"formula": "Pd2Pt3Ge2", "space_group": "C2/m", "property": "Bader charges", "method": {"name": "r²SCAN, with Bader's analysis of the density", "program": "our DFT code", "known_error": "In our tests on over 100 crystals, our DFT code's and VASP's mean charges of an element differed by 0.01 e in the median, and by about 0.3 e at most, in perchlorates, where our DFT code's match a calculation with all the electrons."}, "notes": ["Sites are numbered by element in the order of the structure's list, and are given only where an element's atoms differ by 0.05 e or more.", "A Bader charge is not an oxidation state: in a salt it's usually smaller, and in an alloy it also counts how the atoms share the space.", "Our own script averages the atoms' charges, and gives any maximum of the density on a bond between two like atoms of a non-metal or metalloid to those atoms.", "Electrons between the atoms, as in an electride, count as an atom's unless the density has a maximum there.", "The values leave out spin–orbit coupling."], "values": {"mean_charges_e": {"Pd": -0.03, "Pt": -0.43, "Ge": 0.67}, "charges_of_unlike_sites_e": {"Pt1": -0.51, "Pt2": -0.39}, "mean_basin_volumes_Å3": {"Pd": 16.1, "Pt": 17.8, "Ge": 11.7}}, "structure": {"cell": {"a": 8.905, "b": 3.766, "c": 6.889, "beta": 109.56}, "sites": [["Pd", "4i", 0.3589, 0, 0.207], ["Pt", "2a", 0, 0, 0], ["Pt", "4i", 0.1211, 0, 0.432], ["Ge", "4i", 0.3302, 0, 0.7832]], "relaxed_in": "r²SCAN", "starting_structure": "a calculated one from the Alexandria database"}, "ground_state": {"method": "r²SCAN", "program": "our DFT code", "energy_above_hull_meV_per_atom": 91, "magnetic_order": "none"}, "run_times": {"this_property": ["Our DFT code, r²SCAN single point with Bader charges (7 atoms, 945 k-points): 12 s on 16 vCPUs (Intel Xeon)."]}}